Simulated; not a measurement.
{"formula": "TlNi2S3", "space_group": "P-3m1", "property": "orbital make-up of the electronic states", "method": {"name": "r²SCAN, with Löwdin's projections of the states", "program": "our DFT code", "known_error": "In our tests on 61 crystals, our DFT code and VASP agreed within 0.05 eV on a centre and 1 point on a share nine times in ten, but another choice of orbitals often changes a share by 10 to 60% of itself, and typically moves a centre by 0.1 eV, or by 0.3 for an early metal's d and 0.7 for a metal's p."}, "notes": ["Our DFT code projects the states on free atoms' orbitals, made orthogonal by Löwdin's method, and our own script averages over energy, so counts and shares are approximate.", "A shell's centre is the mean energy of the middle 80% of its filled states, over all its element's atoms, and its marks are the means around their 10% and 90% points. Its count includes its share of the bonds, so a formally empty shell has one too.", "Energies are from the valence-band top, and states are counted down to −12 eV, or −17 for Tl 6s, Tl 6p and S 3p. A shell may have gaps between its marks, so its centre is a mean and needn't be a level. Weight in a distant band can pull a mark far out, and the centre too.", "The shares of the highest filled and the lowest empty state are means over any states that are degenerate with them. Those within 0.3 eV can differ, since a flatter band nearby can outweigh that state.", "The rest of the states lies in shells that aren't named, such as most elements' outer s, or in no orbital, as between the atoms. Most metals' empty p shells aren't projected on, so their neighbours' counts and shares take in part of that weight.", "These states are calculated without spin–orbit coupling, which would split Tl 6p."], "caution": "The crystal's structure or ground state is in some doubt; see the notes after the results.", "structure": {"cell": {"a": 6.661, "c": 6.032}, "sites": [["Tl", "2d", "1/3", "2/3", 0.3764], ["Ni", "1a", 0, 0, 0], ["Ni", "3e", 0.5, 0, 0], ["S", "6i", 0.1707, 0.8293, 0.8152]], "relaxed_in": "r²SCAN", "starting_structure": "a calculated one from the Alexandria database"}, "values": {"filled_shells": {"Tl 6s": {"electrons_per_atom": 1.9, "centre_eV": -5.16, "lower_mark_eV": -7.0, "upper_mark_eV": -1.4}, "Tl 6p": {"electrons_per_atom": 1.1, "centre_eV": null, "lower_mark_eV": null, "upper_mark_eV": -1.0}, "Ni 3d": {"electrons_per_atom": 8.6, "centre_eV": -2.12, "lower_mark_eV": -4.5, "upper_mark_eV": -0.8}, "S 3p": {"electrons_per_atom": 4.5, "centre_eV": -3.65, "lower_mark_eV": -6.1, "upper_mark_eV": -1.0}}, "shares_within_0.3_eV_of_the_valence_band_top_percent": {"S 3p": 46, "Ni 3d": 38, "Tl 6s": 12, "Tl 6p": 1, "the rest": 3}, "shares_within_0.3_eV_of_the_conduction_band_bottom_percent": {"Ni 3d": 42, "S 3p": 39, "Tl 6p": 10, "Tl 6s": 3, "the rest": 7}, "shares_of_the_highest_filled_state_percent": {"S 3p": 52, "Ni 3d": 36, "Tl 6s": 10, "the rest": 2}, "shares_of_the_lowest_empty_state_percent": {"Ni 3d": 43, "S 3p": 36, "Tl 6p": 11, "Tl 6s": 2, "the rest": 7}}, "ground_state": {"method": "r²SCAN", "program": "our DFT code", "energy_above_hull_meV_per_atom": 0, "magnetic_order": "none"}, "notes_on_the_results": {"notes": ["Part of Tl 6p lies far down, among the s bands, which pull its lower mark down to −13.8 eV, and can pull its centre too, which comes out at −4.50 eV, so neither is given as a value.", "The remaining notes are on the crystal's structure and ground state.", "Without spin–orbit coupling, a narrow gap in r²SCAN of a compound of Sb, Te, Hg or Tl can be too wide as well as too narrow."]}, "run_times": {"this_property": ["Our DFT code, r²SCAN single point with density of states (12 atoms, 5×5×5 k-mesh, 900-point k-mesh for the density of states): 23 s on 16 vCPUs (Intel Xeon)."]}}